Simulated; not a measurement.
{"formula": "Sr3Pb3Cu3O8Cl", "space_group": "Pm", "property": "relaxed structure and formation energy", "method": {"name": "r²SCAN+U+rVV10 (U = 3 eV on Cu)", "program": "dft", "known_error": "On oxides, oxysalts and halides of mono- and divalent Cu in our tests, each left out of the fit of its elements' energies, it missed measured formation enthalpies by 0.02 eV per atom on average. Its competing phases and elements may have used any of our builds. Put on one zero, their energies agreed within 0.13 meV per atom in nine of ten, but about one magnetic run in fifty ended in another state."}, "notes": ["A learned potential took the relaxation's first steps, and DFT finished it. No distortion of lower symmetry was looked for, except any that an order of spins or orbitals brings, so the crystal may be unstable against one.", "The values with spin–orbit coupling rest on a further run, with no atom moved and the spins started along c. All the others leave it out. In our tests on four compounds of Pb, formation energies lay 0.12 eV per atom below measured enthalpies on average without the coupling, and 0.03 below with it.", "The hull is built from a list of measured and predicted phases of these elements, in the same method. Most of those were relaxed by a learned potential and then loosely by DFT, which in a few left the potential's cell as it was.", "The energies of the metals with a U, and of O₂, F₂ and Cl₂, each have a shift that is fitted to measured formation enthalpies.", "The states at the Fermi level are averaged over about 0.1 eV.", "A label such as Sr1 counts that element's sites, in the structure's order.", "Our list of phases has no other structure of this formula, so none was compared.", "r²SCAN+U+rVV10 can choose the wrong magnetic order, or give one to a crystal that really has none."], "caution": "Some of these results are doubtful; see the notes after them.", "structure": {"cell": {"a": 3.856, "b": 3.823, "c": 19.504, "beta": 91.03}, "sites": [["Sr", "1a", 0, 0, 0], ["Sr", "1a", 0.0357, 0, 0.3768], ["Sr", "1a", 0.0525, 0, 0.5515], ["Pb", "1a", 0.0174, 0, 0.1789], ["Pb", "1b", 0.5193, 0.5, 0.8668], ["Pb", "1b", 0.5355, 0.5, 0.6886], ["Cu", "1a", 0.0268, 0, 0.7792], ["Cu", "1b", 0.5094, 0.5, 0.0929], ["Cu", "1b", 0.5437, 0.5, 0.4633], ["O", "1a", 0.1411, 0, 0.6871], ["O", "1a", 0.511, 0, 0.1072], ["O", "1a", 0.5426, 0, 0.454], ["O", "1a", 0.9149, 0, 0.8725], ["O", "1b", 0.0106, 0.5, 0.1061], ["O", "1b", 0.043, 0.5, 0.455], ["O", "1b", 0.4958, 0.5, 0.9791], ["O", "1b", 0.5569, 0.5, 0.5806], ["Cl", "1b", 0.5279, 0.5, 0.2918]], "relaxed_in": "r²SCAN+U+rVV10 (U = 3 eV on Cu)", "before_relaxation": {"source": "a calculated one from the Materials Project", "space_group": "Pm", "cell": {"a": 3.909, "b": 3.87, "c": 19.935, "beta": 90.88}, "sites": [["Sr", "1a", 0, 0, 0], ["Sr", "1a", 0.0156, 0, 0.3786], ["Sr", "1a", 0.0332, 0, 0.5549], ["Pb", "1a", 0.0217, 0, 0.1777], ["Pb", "1b", 0.5165, 0.5, 0.8676], ["Pb", "1b", 0.5196, 0.5, 0.6906], ["Cu", "1a", 0.0197, 0, 0.7811], ["Cu", "1b", 0.5129, 0.5, 0.094], ["Cu", "1b", 0.5223, 0.5, 0.4662], ["O", "1a", 0.1219, 0, 0.6901], ["O", "1a", 0.5147, 0, 0.1076], ["O", "1a", 0.5209, 0, 0.4562], ["O", "1a", 0.9167, 0, 0.8726], ["O", "1b", 0.0136, 0.5, 0.1056], ["O", "1b", 0.0218, 0.5, 0.4575], ["O", "1b", 0.4929, 0.5, 0.978], ["O", "1b", 0.537, 0.5, 0.5818], ["Cl", "1b", 0.5131, 0.5, 0.2987]]}}, "values": {"formation_energy_eV_per_atom": -1.776, "energy_above_hull_meV_per_atom": 22, "band_gap_eV": 0.0, "states_at_fermi_level_per_eV_per_atom": 0.06, "unenhanced_sommerfeld_coefficient_mJ_per_K2_per_mol_of_atoms": 0.13, "density_g_per_cm3": 7.15, "volume_Å3_per_atom": 15.97, "magnetic_order": "antiferromagnetic", "kind_of_order_is_decided_in_this_method": true, "net_moment_μB_per_formula_unit": 0.0, "formation_energy_with_spin_orbit_eV_per_atom": -1.737, "band_gap_with_spin_orbit_eV": 0.0, "states_at_fermi_level_with_spin_orbit_per_eV_per_atom": 0.06, "dimensions_of_bonding": 2, "is_polar": true, "nearest_neighbours_Å": {"Cu–O": 1.86, "Pb–O": 2.11, "Sr–O": 2.44, "Sr–Cl": 3.18}, "neighbours": {"Sr1": "9 O at 2.50 to 2.85 Å", "Sr2": "4 O (2 at 2.44 and 2 at 2.45 Å), 4 Cl at 3.18 Å and 4 Cu at 3.20 Å", "Sr3": "9 O at 2.66 to 2.78 Å", "Pb1": "4 O at 2.38 Å [PbO₄, all to one side, with angles of 69, 70, 107 and 108°]", "Pb2": "5 O (1 at 2.19, 2 at 2.45 and 2 at 3.02 Å) [distorted PbO₃ trigonal pyramid]", "Pb3": "5 O (1 at 2.11, 2 at 2.44 and 2 at 3.02 Å) [distorted PbO₃ trigonal pyramid]", "Cu1": "2 O at 1.86 and 1.88 Å (180° apart)", "Cu2 and Cu3": "5 O (4 at 1.92 to 1.95 and 1 at 2.22 to 2.29 Å) [CuO₅ square pyramid]", "O1 and O4": "1 Cu at 1.86 to 1.88 Å, 4 Pb (2 at 2.44 to 2.45 and 2 at 3.02 Å) and 1 Sr at 2.50 to 2.66 Å", "O2 and O5": "2 Cu at 1.93 to 1.95 Å (163 to 165° apart), 2 Pb at 2.38 Å and 2 Sr at 2.82 to 2.85 Å", "O3 and O6": "2 Cu at 1.92 to 1.93 Å (169 to 170° apart) and 4 Sr at 2.44 to 2.71 Å", "O7 and O8": "1 Pb at 2.11 to 2.19 Å, 1 Cu at 2.22 to 2.29 Å (Pb–O–Cu 176°) and 4 Sr at 2.74 to 2.78 Å", "Cl": "4 Sr at 3.18 Å"}, "shortest_distances_of_other_pairs_Å": {"Pb–Cu": 3.17, "Sr–Sr": 3.41, "Pb–Pb": 3.48, "Sr–Pb": 3.49, "Cu–Cu": 3.82}, "lowest_mixture_of_other_formulas": [{"formula": "PbO", "space_group": "P4/nmm", "share_of_atoms": 0.333, "formation_energy_eV_per_atom": -1.298, "structure_is_from": "the Materials Project"}, {"formula": "Sr3Cu2O4Cl2", "space_group": "I4/mmm", "share_of_atoms": 0.306, "formation_energy_eV_per_atom": -2.283, "structure_is_from": "Alexandria"}, {"formula": "Sr2CuO3", "space_group": "Immm", "share_of_atoms": 0.167, "formation_energy_eV_per_atom": -2.392, "structure_is_from": "the Materials Project"}, {"formula": "SrCu2O2", "space_group": "I4_1/amd", "share_of_atoms": 0.139, "formation_energy_eV_per_atom": -1.611, "structure_is_from": "the Materials Project"}, {"formula": "CuO", "space_group": "C2/c", "share_of_atoms": 0.056, "formation_energy_eV_per_atom": -0.818, "structure_is_from": "the Materials Project"}], "energy_above_that_mixture_meV_per_atom": 22}, "notes_on_the_results": {"notes": ["Through its 9 O, Sr1 shares faces with 4 Sr, 1 Pb and 4 Cu, edges with 4 Pb, and corners with 4 Sr, 4 Pb and 1 Cu. Through its 4 O and 4 Cl, Sr2 shares faces with 5 Sr, edges with 4 Cu, and corners with 8 Sr. Through its 9 O, Sr3 shares faces with 5 Sr and 4 Cu, edges with 4 Pb, and corners with 8 Sr and 1 Cu. Through its 4 O, Pb1 shares a face with 1 Sr, edges with 4 Cu, and corners with 4 Sr and 4 Pb (Pb–O–Pb 107 to 108°). Through their 5 O, Pb2 and Pb3 each share edges with 4 Sr and 4 Pb, and corners with 4 Pb (Pb–O–Pb 167 to 168°) and 5 Cu. Through its 2 O, Cu1 shares corners with 2 Sr and 8 Pb. Through its 5 O, Cu2 shares faces with 4 Sr, edges with 4 Pb, and corners with 1 Pb and 4 Cu (Cu–O–Cu 163 to 165°). Through its 5 O, Cu3 shares faces with 4 Sr, edges with 4 Sr, and corners with 1 Pb and 4 Cu (Cu–O–Cu 169 to 170°).", "The strongest bonds, judged by their lengths, form layers, and the shortest contact between those is Pb–Cl at 3.49 Å.", "The formation energy is relative to fcc Sr (ferromagnetic in r²SCAN+rVV10, unlike the real metal; the moments lower that metal by about 8 meV per Sr atom), fcc Pb, Cu's fitted energy, O₂'s fitted energy and Cl₂'s fitted energy.", "Occupations of the d shells' natural orbitals, out of 1 for each spin, with U = 3 eV on Cu: Cu1, 1.00 × 2, 0.99 × 2, 0.87 in both spins; Cu2, majority 1.00 × 3, 0.98, 0.97 and minority 1.00 × 3, 0.98, 0.43; Cu3, majority 1.00 × 3, 0.98, 0.96 and minority 1.00 × 3, 0.97, 0.44.", "The electrons with a U may settle in several states, and this is the lowest that a search found in this cell.", "The crystal comes out as a metal with its U, which suits insulators: a U favours moments, and an order of charges or orbitals that would open a gap can be missed."]}, "run_times": {"relaxation_and_ground_state": ["The learned potential PET-MAD, first guess at the structure, which DFT may not use (18 atoms): 16 s on 4 vCPUs (AMD EPYC).", "r²SCAN+U+rVV10 single point, 2 runs (18 atoms, 30 k-points, spin-polarised): 37 to 40 s each on 4 vCPUs (Intel Xeon).", "r²SCAN+U+rVV10 single point, 24 runs: from 15 s (18 atoms, 98 k-points, light settings) to 6.2 min (72 atoms, 32 k-points, spin-polarised, light settings) on 16 vCPUs (Intel Xeon), summing to 30 min.", "r²SCAN+U+rVV10 search for the lowest filling of the orbitals (18 atoms, 18 k-points, spin-polarised, light settings): 6.7 min on 4 vCPUs (Intel Xeon).", "r²SCAN+U+rVV10 search for the lowest filling of the orbitals (36 atoms, 9 k-points, spin-polarised, light settings): 39 s on 16 vCPUs (Intel Xeon).", "r²SCAN+U+rVV10 relaxation, 3 runs (spin-polarised): from 2.0 min (18 atoms, 308 k-points, 5 steps) to 10 min (36 atoms, 100 k-points, 10 steps) on 16 vCPUs (Intel Xeon), summing to 16 min.", "r²SCAN+U+rVV10 single point with band energies (36 atoms, 192 k-points, bands at 148 k-points, spin-polarised): 8.7 min on 16 vCPUs (Intel Xeon).", "r²SCAN+U+rVV10 single point with density of states (36 atoms, 48 k-points, 384-point k-mesh for the density of states, spin-polarised): 3.3 min on 16 vCPUs (Intel Xeon).", "r²SCAN+U+rVV10+SOC single point with density of states (36 atoms, 48 k-points, 384-point k-mesh for the density of states): 13 min on 16 vCPUs (Intel Xeon).", "Together these used 20 vCPU-hours."]}}